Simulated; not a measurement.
{"formula": "V0.5Fe1.5O3", "space_group": "R-3c", "property": "random alloy", "of": {"alloy": "(V1-xFex)2O3", "x": 0.75}, "method": {"name": "r²SCAN+U (U = 2.5 eV on Fe and 1 eV on V) on a special quasirandom cell of 60 atoms, at 0 K and without the entropy of mixing; the gap is HSE06's without spin–orbit coupling, from that cell's highest filled level to its lowest empty one", "program": "The DFT code, and icet 4.0 for the arrangement", "known_error": "In our tests on 44 magnetic insulators of 3d metals, HSE06 missed the measured gap, mostly an edge of absorption, by 0.7 eV on average, and was usually too wide."}, "notes": ["The gap is that of one small arrangement, whose outermost levels may lie on a few atoms, so it can differ in a larger cell.", "r²SCAN+U can choose the wrong magnetic order for an end member, or give one to a crystal that really has none.", "The distances are means over each shared site's 6 nearest atoms.", "The formation energy is relative to Fe's fitted energy, V's fitted energy and O₂'s fitted energy.", "Our list of phases has no other structure of this formula, so none was compared."], "structure": {"cell": {"a": 5.052, "c": 13.769}, "sites": [[{"V": 0.25, "Fe": 0.75}, "12c", 0, 0, 0.1457], ["O", "18e", 0.305, 0, 0.25]], "relaxed_in": "r²SCAN+U", "starting_structure": "one between the relaxed V2O3 and Fe2O3, both begun in the structure of V2O3, which is a measured one from the Crystallography Open Database"}, "values": {"band_gap_eV": 2.08, "mixing_energy_meV_per_atom": 2.3, "interaction_parameter_eV_per_shared_site": 0.031, "formation_energy_eV_per_atom": -1.904, "net_spin_moment_μB_per_atom": 0.0, "mean_sizes_of_spin_moments_in_atomic_spheres_μB": {"Fe": 3.88, "V": 1.41, "O": 0.07}, "density_g_per_cm3": 5.15, "volume_Å3_per_atom": 10.15, "volume_above_vegards_law_percent": 0.0, "mean_nearest_neighbour_distances_Å": {"V–O": 2.02, "Fe–O": 2.04}}, "ground_state": {"method": "r²SCAN+U", "program": "dft", "energy_above_hull_meV_per_atom": 6}, "notes_on_the_results": {"notes": ["Among measured and predicted phases the hull is of Fe2O3 (R-3c) and FeVO3 (R-3), and lies 4 meV per atom below the end members in this structure, from which the mixing energy is taken.", "The cell's spins were started in the antiferromagnetic order that was found for Fe2O3, with its ions' orbitals filled as in the end members. No other start was tried, so a lower state may exist, and a real alloy's spins may be disordered. The mixing energy is taken from each end member's own lowest state, which for V2O3 is antiferromagnetic.", "The search for the arrangement kept half of the Fe atoms on the sites of each direction of spin, as a random alloy has them on average.", "The structure is the supercell's average, in V2O3's symmetry, and the atoms lie up to 0.06 Å from its sites. A learned potential took the relaxation's first steps, and DFT finished it."]}, "run_times": {"this_property": ["r²SCAN+U single point, 29 runs: from 5 s (10 atoms, 320 k-points, light settings) to 29 s (20 atoms, 48 k-points, spin-polarised, light settings) on 4 vCPUs, summing to 8.1 min.", "r²SCAN+U single point, 41 runs (spin-polarised): from 6 s (20 atoms, 200 k-points, light settings) to 7.1 min (60 atoms, 72 k-points) on 16 vCPUs, summing to 16 min.", "r²SCAN+U search for the lowest filling of the orbitals, 4 runs (spin-polarised, light settings): from 11 s to 5.6 min (both of those: 20 atoms, 18 k-points) on 4 vCPUs, summing to 7.2 min.", "r²SCAN+U relaxation (10 atoms, 432 k-points, spin-polarised, 5 steps): 16 s on 4 vCPUs (Intel Xeon 6975P-C).", "r²SCAN+U relaxation, 11 runs (spin-polarised): from 11 s (20 atoms, 90 k-points, 2 steps) to 6.3 min (60 atoms, 36 k-points, 5 steps) on 16 vCPUs, summing to 10 min.", "r²SCAN+U single point with band energies, 10 runs (spin-polarised): from 7 s (20 atoms, 200 k-points, bands at 8 k-points) to 17 min (60 atoms, 72 k-points, bands at 95 k-points) on 16 vCPUs, summing to 35 min.", "The learned potential PET-OMat, first guess at the structure, which DFT may not use (20 atoms): 15 s on 4 vCPUs (AMD EPYC).", "The learned potential PET-OMat, relaxations of the shaken end members, with the choice of their supercell (60 atoms): 30 s on 4 vCPUs (Intel Xeon).", "icet and the learned potential PET-OMat, search for a special quasirandom structure, and its relaxation to start DFT from, 2 runs (60 atoms): 26 to 39 s each on 4 vCPUs.", "HSE06 single point with band energies (60 atoms, 12 k-points, bands at 3 k-points, spin-polarised): 9.7 min on 32 vCPUs (Intel Xeon).", "Together these used 23 vCPU-hours.", "Its runs, timed or not, include those on its pure end members."]}}